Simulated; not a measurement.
{"formula": "Tl2SrCrCl6", "space_group": "P-1", "property": "Bader charges", "method": {"name": "r²SCAN+U+rVV10 (U = 1 eV on Cr), with Bader's analysis of the density", "program": "our DFT code", "known_error": "In our tests on over 100 crystals, our DFT code's and VASP's mean charges of an element differed by 0.01 e in the median, and by about 0.3 e at most, in perchlorates, where our DFT code's match a calculation with all the electrons."}, "notes": ["A Bader charge is not an oxidation state: in a salt it's usually smaller, and in an alloy it also counts how the atoms share the space.", "Our own script averages the atoms' charges, and gives any maximum of the density on a bond between two like atoms of a non-metal or metalloid to those atoms.", "The values leave out spin–orbit coupling.", "The remaining notes are on the crystal's structure and ground state.", "In our tests on five chlorides and bromides, the gap in r²SCAN with a U was up to 1.5 eV too narrow.", "r²SCAN+U+rVV10 can choose the wrong magnetic order, or give one to a crystal that really has none."], "caution": "The crystal's structure or ground state is in some doubt; see the notes after the results.", "values": {"mean_charges_e": {"Tl": 0.77, "Sr": 1.61, "Cr": 1.41, "Cl": -0.76}, "mean_basin_volumes_Å3": {"Tl": 33.1, "Sr": 18.1, "Cr": 11.5, "Cl": 30.8}}, "structure": {"cell": {"a": 7.102, "b": 7.12, "c": 7.392, "alpha": 118.49, "beta": 116.92, "gamma": 90.33}, "sites": [["Tl", "2i", 0.2702, 0.7372, 0.5003], ["Sr", "1a", 0, 0, 0], ["Cr", "1e", 0.5, 0.5, 0], ["Cl", "2i", 0.1826, 0.3252, 0.9611], ["Cl", "2i", 0.2827, 0.2909, 0.5041], ["Cl", "2i", 0.3506, 0.8053, 0.0144]], "relaxed_in": "r²SCAN+U+rVV10 (U = 1 eV on Cr)", "starting_structure": "a calculated one from the Alexandria database"}, "ground_state": {"method": "r²SCAN+U+rVV10", "program": "our DFT code", "energy_above_hull_meV_per_atom": 52, "magnetic_order": "ferromagnetic", "kind_of_order_is_decided_in_this_method": false}, "notes_on_the_results": {"notes": ["The remaining notes are on the crystal's structure and ground state.", "The magnetic order is undecided, since the lowest states are too close to rank with confidence. The spins lie 7.1 Å or more apart and hardly couple, so they would be paramagnetic at all but the lowest temperatures."]}, "run_times": {"this_property": ["Our DFT code, r²SCAN+U+rVV10 single point with Bader charges (10 atoms, 180 k-points, spin-polarised): 1.8 min on 16 vCPUs (Intel Xeon)."]}}